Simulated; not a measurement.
{"material": "amorphous SiO₂/largely crystalline HfO₂ with an oxide layer of 50% Lu and 50% Pa", "family": "dipole layers between amorphous silica and largely crystalline hafnia", "design": {"dopant": "Lu", "codopant": "Pa", "share": 50}, "added_cations_1e14_per_cm2": {"Lu": 3.63, "Pa": 3.63}, "method": "Learned potentials made this structure. NEP89 quenched the two films, and PET-MAD relaxed them, and then, with every mass set to 25 u, melted the middle of the stack at 5000 K, held it at 3200 K for 4.5 ps, cooled it to 1400 K in 9 ps and then to 100 K, and relaxed it. r²SCAN at 500 eV (PAW, Γ point, dipole correction) then relaxed it for up to 12 steps, towards 0.12 eV/Å. Atoms tagged 0 stayed where the potentials put them, and those tagged 2 moved as one body. The undoped stacks' and crystalline oxides' values were calculated beforehand in the DFT code, with the same PAW files. A threshold shift is the vacuum step of a blank, which is the same stack with a layer of HfO₂, less this stack's.", "check_against_measurements": "This method missed its check: for six elements, differences between mean shifts were 0.32 V off, where 0.25 was allowed and predicting no change gives 0.44. That supports a large change's direction, and not its size. The other quantities are unchecked. No measured shift was compared for Lu. No measured shift was compared for Pa.", "limits": "There is no silicon channel, gate metal or fixed charge, and the layer was put at the interface by hand. The potentials have no explicit long-range electrostatics. PET-MAD's energies favour large dipoles more than r²SCAN's do, so it probably exaggerates differences between layers. The slab's free faces can set its gap. The melt's height is fixed by an assumed volume for each oxide, which the added thickness mostly repeats.", "note": "This is one small glass. Its step scatters from glass to glass by 0.6 to 1.2 V, depending on the layer, so only the mean of many is a prediction. A state's shares are as the DFT code divides it among the atoms, and another division would give other shares.", "zero_of_the_shifts": "The blank only adds HfO₂ to HfO₂, which should shift nothing, yet its vacuum step lies 0.26 ± 0.05 V from that of the stack with no layer, for an unknown cause. So the zero of these shifts is unsure by about that much, and those from the blank were mostly more negative than the measured ones.", "threshold_shift_of_all_cells_V": {"mean": 0.011, "standard_error": 0.061, "cells": 128, "mean_from_the_stack_with_no_layer": 0.276}, "r2SCAN": {"vacuum_step_hafnia_less_silica_eV": -1.845, "slab_gap_eV": 2.772, "highest_filled_state_shares": {"O": 0.91, "Si": 0.0, "Hf": 0.04, "Pa": 0.04, "Lu": 0.01}, "lowest_empty_state_shares": {"O": 0.12, "Si": 0.0, "Hf": 0.01, "Pa": 0.87, "Lu": 0.0}, "threshold_shift_V": 1.078, "largest_force_left_eV_per_angstrom": 0.534, "dopants": {"Lu": {"effective_coordination_number": 5.11, "oxygen_bond_angstrom": 2.199, "share_of_its_oxygens_on_Si": 0.4, "share_of_its_oxygens_on_Hf": 0.5}, "Pa": {"effective_coordination_number": 5.85, "oxygen_bond_angstrom": 2.208, "share_of_its_oxygens_on_Si": 0.29, "share_of_its_oxygens_on_Hf": 0.62}}, "Si_O_Si_bridges": 41, "oxygens_on_one_Si": 14, "O_O_bonds": 0}, "structure_from_the_learned_potentials": {"cell_angstrom": [10.5, 10.5, 30.0], "elements": "O Si Si O O Si Si O O Si O O O O O O Si Si O O O O O Si O O O O O Si O O Si Si Si O O O O O Si O Si O O Si O Si O O O O O O Si Si Si O Si O Si O O O O O Si Si Si O O O O O Hf O O O O O Hf O Hf O Hf O O O O Hf O O O O O Hf O Hf Hf O Hf O O Hf Hf O O O O Hf O O Hf O O Hf Hf O Hf Hf O Hf Hf O O O Hf O O O O Hf O Hf O O Hf Hf O O O O O O O O O Pa O O Lu O Lu O Lu Pa O Lu Pa O O Pa O O O O O O", "tags": "100010010110110111110011000011111010011100101100100110011100101100100111222212212121221211222221122221211212112212211212111111212112211222111111111111111111111111111111", "positions_angstrom": [[1.257, 1.748, 14.729], [0.858, 0.258, 6.814], [0.683, 7.931, 6.466], [0.767, 7.976, 8.096], [5.413, 5.423, 14.589], [5.648, 7.048, 6.721], [1.409, 3.101, 6.879], [0.084, 6.202, 14.536], [6.904, 7.275, 5.668], [3.679, 0.78, 11.33], [2.328, 7.785, 15.598], [8.52, 2.298, 8.342], [5.048, 1.587, 11.46], [5.574, 7.815, 11.967], [2.857, 6.079, 8.186], [3.985, 9.679, 11.228], [9.386, 5.22, 13.882], [6.549, 1.365, 12.006], [9.836, 8.945, 9.728], [3.3, 6.881, 10.612], [10.346, 3.455, 6.621], [1.143, 9.414, 5.932], [2.676, 1.078, 12.556], [3.161, 8.502, 14.373], [4.306, 6.373, 6.065], [8.108, 4.556, 7.12], [7.948, 8.412, 7.753], [8.141, 2.042, 5.868], [6.73, 10.265, 12.182], [8.079, 2.937, 9.776], [10.094, 7.262, 11.624], [1.171, 3.039, 11.065], [4.466, 4.948, 15.773], [8.178, 8.204, 6.132], [6.482, 8.932, 11.281], [1.36, 10.481, 8.337], [1.685, 6.778, 5.938], [3.014, 1.462, 10.028], [6.284, 9.393, 9.729], [2.636, 8.054, 12.88], [8.206, 0.493, 6.422], [6.148, 6.028, 7.869], [0.15, 4.311, 11.062], [6.993, 0.261, 7.517], [0.878, 2.754, 18.944], [3.042, 8.323, 11.318], [1.627, 2.932, 8.466], [8.802, 3.104, 6.945], [1.793, 8.931, 10.471], [5.395, 8.51, 7.45], [6.852, 3.969, 9.371], [9.332, 3.841, 10.245], [1.016, 5.46, 10.221], [9.749, 0.4, 6.936], [2.838, 5.842, 6.592], [2.312, 2.897, 9.914], [9.097, 7.574, 10.324], [7.968, 8.252, 11.303], [6.639, 9.308, 8.185], [1.596, 1.596, 6.246], [1.584, 0.593, 13.63], [2.412, 4.269, 6.306], [8.283, 6.368, 13.548], [7.603, 1.88, 10.864], [9.667, 7.594, 5.943], [8.064, 9.692, 5.427], [2.596, 5.692, 9.756], [0.899, 9.18, 9.187], [7.376, 5.182, 8.437], [8.387, 6.326, 9.398], [8.159, 1.131, 15.606], [3.273, 4.222, 10.022], [4.694, 6.49, 22.762], [4.364, 8.239, 24.572], [3.215, 9.99, 24.146], [7.173, 4.74, 24.526], [6.084, 4.744, 20.947], [9.617, 8.243, 24.57], [7.215, 9.993, 22.567], [6.075, 1.204, 20.978], [0.552, 1.24, 23.04], [1.135, 8.158, 20.742], [5.808, 4.739, 23.048], [8.745, 3.985, 14.742], [3.218, 2.989, 24.144], [1.92, 4.745, 24.522], [2.834, 5.099, 15.804], [7.221, 6.484, 22.565], [6.203, 10.142, 18.823], [7.4, 10.09, 20.443], [4.691, 2.99, 22.753], [4.69, 9.993, 22.762], [9.942, 6.493, 22.757], [1.919, 1.24, 24.512], [9.616, 4.745, 24.573], [2.291, 10.162, 20.474], [3.376, 1.34, 20.339], [8.471, 6.49, 24.15], [5.806, 1.242, 23.051], [9.614, 1.236, 24.568], [8.47, 2.991, 24.155], [0.819, 3.863, 16.521], [1.966, 2.994, 22.56], [2.205, 2.98, 20.421], [4.896, 4.869, 19.139], [7.222, 2.99, 22.568], [3.398, 3.308, 18.382], [9.942, 2.994, 22.764], [0.824, 1.205, 20.928], [10.03, 1.22, 19.012], [9.936, 9.99, 22.752], [7.175, 8.24, 24.518], [1.109, 6.174, 16.338], [1.966, 9.987, 22.559], [1.97, 6.49, 22.56], [7.169, 2.924, 20.47], [7.705, 6.403, 20.527], [4.36, 1.244, 24.572], [5.24, 8.211, 18.941], [3.218, 6.489, 24.148], [0.822, 4.691, 20.881], [2.615, 2.93, 16.584], [2.137, 6.23, 20.352], [6.17, 8.347, 17.056], [8.514, 4.46, 20.295], [0.91, 10.102, 19.021], [0.557, 4.744, 23.045], [3.855, 6.79, 19.449], [1.923, 8.242, 24.517], [5.014, 5.376, 17.213], [9.414, 6.57, 19.398], [8.469, 9.989, 24.148], [7.172, 1.244, 24.527], [10.08, 8.42, 19.327], [6.0, 8.397, 20.839], [4.362, 4.736, 24.567], [0.556, 8.244, 23.042], [5.804, 8.241, 23.048], [10.286, 9.06, 15.327], [8.813, 9.9, 18.649], [3.393, 4.61, 20.604], [2.858, 0.964, 17.098], [3.61, 9.494, 19.08], [5.958, 3.058, 18.9], [4.707, 8.516, 14.63], [5.777, 0.971, 16.52], [6.438, 6.457, 19.056], [9.673, 8.357, 13.463], [1.474, 5.738, 18.49], [2.483, 10.021, 14.566], [9.906, 2.432, 15.695], [7.736, 8.804, 14.502], [6.232, 7.235, 13.883], [10.16, 4.6, 12.567], [6.596, 2.681, 15.275], [7.22, 9.94, 16.418], [0.324, 10.266, 13.036], [4.683, 1.212, 18.52], [1.407, 9.795, 16.675], [9.697, 5.734, 16.97], [8.552, 1.362, 20.385], [10.024, 4.558, 18.588], [6.692, 2.123, 13.38], [4.472, 3.262, 15.704], [0.612, 7.981, 17.565], [8.584, 8.398, 20.772], [0.029, 0.803, 17.013], [8.992, 2.706, 17.928]]}, "structure_after_r2SCAN": {"cell_angstrom": [10.5, 10.5, 30.0], "elements": "O Si Si O O Si Si O O Si O O O O O O Si Si O O O O O Si O O O O O Si O O Si Si Si O O O O O Si O Si O O Si O Si O O O O O O Si Si Si O Si O Si O O O O O Si Si Si O O O O O Hf O O O O O Hf O Hf O Hf O O O O Hf O O O O O Hf O Hf Hf O Hf O O Hf Hf O O O O Hf O O Hf O O Hf Hf O Hf Hf O Hf Hf O O O Hf O O O O Hf O Hf O O Hf Hf O O O O O O O O O Pa O O Lu O Lu O Lu Pa O Lu Pa O O Pa O O O O O O", "tags": "100010010110110111110011000011111010011100101100100110011100101100100111222212212121221211222221122221211212112212211212111111212112211222111111111111111111111111111111", "positions_angstrom": [[1.152, 1.247, 14.515], [0.858, 0.258, 6.814], [0.683, 7.931, 6.466], [0.767, 7.976, 8.096], [5.494, 5.066, 14.335], [5.648, 7.048, 6.721], [1.409, 3.101, 6.879], [0.162, 5.983, 14.532], [6.904, 7.275, 5.668], [3.756, 0.678, 11.208], [2.215, 7.582, 15.281], [8.52, 2.298, 8.342], [5.039, 1.524, 11.667], [5.678, 7.735, 11.946], [2.857, 6.079, 8.186], [4.118, 9.592, 11.053], [9.517, 4.964, 13.866], [6.591, 1.325, 12.081], [9.858, 8.922, 9.757], [3.457, 6.799, 10.498], [10.346, 3.455, 6.621], [1.143, 9.414, 5.932], [2.533, 0.8, 12.262], [3.254, 8.236, 14.201], [4.306, 6.373, 6.065], [8.108, 4.556, 7.12], [7.948, 8.412, 7.753], [8.141, 2.042, 5.868], [6.807, 10.223, 12.161], [8.081, 2.932, 9.783], [10.141, 7.057, 11.536], [1.283, 2.899, 10.998], [4.73, 4.514, 15.612], [8.178, 8.204, 6.132], [6.588, 8.874, 11.302], [1.36, 10.481, 8.337], [1.685, 6.778, 5.938], [3.245, 1.437, 9.872], [6.407, 9.329, 9.75], [2.793, 7.886, 12.692], [8.206, 0.493, 6.422], [6.148, 6.028, 7.869], [0.256, 4.167, 11.029], [6.993, 0.261, 7.517], [1.589, 2.331, 18.748], [3.17, 8.24, 11.157], [1.627, 2.932, 8.466], [8.802, 3.104, 6.945], [1.877, 8.854, 10.39], [5.395, 8.51, 7.45], [6.852, 3.969, 9.371], [9.378, 3.789, 10.256], [1.123, 5.349, 10.237], [9.749, 0.4, 6.936], [2.838, 5.842, 6.592], [2.434, 2.827, 9.846], [9.142, 7.508, 10.288], [8.079, 8.177, 11.365], [6.639, 9.308, 8.185], [1.596, 1.596, 6.246], [1.631, 0.191, 13.422], [2.412, 4.269, 6.306], [8.393, 6.1, 13.508], [7.558, 1.907, 10.889], [9.667, 7.594, 5.943], [8.064, 9.692, 5.427], [2.68, 5.608, 9.727], [0.899, 9.18, 9.187], [7.376, 5.182, 8.437], [8.402, 6.306, 9.366], [8.456, 1.01, 15.714], [3.386, 4.151, 9.956], [5.375, 6.007, 22.599], [5.045, 7.757, 24.41], [3.896, 9.507, 23.984], [7.854, 4.257, 24.364], [6.735, 4.27, 20.741], [10.298, 7.76, 24.407], [7.896, 9.511, 22.404], [6.734, 0.729, 20.76], [1.233, 0.758, 22.878], [1.817, 7.697, 20.595], [6.489, 4.257, 22.886], [8.926, 3.743, 14.736], [3.899, 2.507, 23.982], [2.602, 4.263, 24.36], [3.277, 5.102, 16.002], [7.902, 6.001, 22.402], [6.933, 9.635, 18.607], [8.069, 9.613, 20.313], [5.372, 2.507, 22.591], [5.371, 9.51, 22.6], [10.624, 6.011, 22.594], [2.6, 0.758, 24.35], [10.297, 4.263, 24.41], [2.918, 9.674, 20.301], [3.992, 0.862, 20.276], [9.152, 6.008, 23.987], [6.487, 0.76, 22.889], [10.295, 0.753, 24.406], [9.151, 2.508, 23.992], [1.32, 3.466, 16.384], [2.647, 2.511, 22.398], [2.916, 2.534, 20.269], [5.598, 4.336, 18.934], [7.903, 2.508, 22.406], [4.087, 2.784, 18.382], [10.623, 2.512, 22.602], [1.477, 0.766, 20.771], [10.669, 0.785, 19.104], [10.617, 9.508, 22.589], [7.856, 7.757, 24.356], [1.389, 5.827, 16.251], [2.647, 9.505, 22.397], [2.651, 6.007, 22.398], [7.967, 2.455, 20.253], [8.222, 6.019, 20.367], [5.042, 0.762, 24.41], [5.901, 7.705, 18.687], [3.899, 6.006, 23.985], [1.508, 4.238, 20.71], [2.978, 2.385, 16.785], [2.867, 5.798, 20.184], [6.691, 7.931, 16.777], [9.19, 4.143, 20.419], [1.555, 9.637, 18.815], [1.238, 4.262, 22.883], [4.469, 6.277, 19.051], [2.604, 7.76, 24.354], [5.79, 4.462, 16.881], [9.842, 6.179, 19.17], [9.15, 9.507, 23.986], [7.853, 0.762, 24.365], [10.708, 7.948, 19.254], [6.713, 7.807, 20.626], [5.044, 4.253, 24.405], [1.237, 7.761, 22.879], [6.485, 7.759, 22.886], [10.058, 8.98, 15.453], [9.511, 9.511, 18.664], [4.081, 4.191, 20.45], [3.157, 0.447, 17.016], [4.375, 9.032, 19.116], [6.636, 2.533, 18.755], [4.747, 8.085, 14.632], [6.121, 0.532, 16.453], [7.027, 5.942, 18.785], [9.692, 8.015, 13.409], [1.911, 5.484, 18.44], [2.684, 9.799, 14.38], [10.212, 2.262, 15.603], [7.82, 8.606, 14.263], [6.3, 6.94, 13.81], [10.328, 4.379, 12.57], [6.765, 2.436, 15.434], [7.728, 9.635, 16.284], [0.43, 9.713, 12.925], [5.343, 0.685, 18.538], [1.44, 9.528, 16.427], [10.109, 5.059, 16.977], [9.253, 0.794, 20.544], [10.62, 4.17, 18.713], [6.845, 1.991, 13.491], [4.466, 2.84, 15.458], [0.881, 7.594, 17.345], [9.268, 7.942, 20.717], [0.368, 0.673, 17.02], [9.398, 2.334, 18.499]]}, "run_times": ["melt and quench of 2 cells with the learned potential PET-MAD, 64 runs (168 atoms): 2,762 to 5,632 s each on 4 vCPUs (AMD EPYC, Intel Xeon).", "r²SCAN relaxation, 128 runs (168 atoms): 359 to 2,607 s each on 16 vCPUs (AMD EPYC, Intel Xeon).", "HSE06 single point, 4 runs (168 atoms): 468 to 1,078 s each on 16 vCPUs (AMD EPYC, Intel Xeon)."]}